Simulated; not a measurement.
{"formula": "Bi2NiO6", "space_group": "Pnnm", "property": "phonon spectrum", "method": {"name": "harmonic phonons by finite displacements in r²SCAN+U", "program": "The DFT code for the forces and phonopy 4.13 for the interpolation, with our own scripts for the force constants and sums", "known_error": "In our tests of r²SCAN on magnetic insulators, mostly with a U, the highest optical frequency at Γ, without any longitudinal shift, was typically 1% from the measured one and at worst 35% (17 crystals), and the entropy, which lacks the spins' part, up to 22% too low (4)."}, "notes": ["The force constants are from frozen waves at 8 distinct wavevectors, on a superlattice that is at least 9 Å across.", "Its magnetic state has less symmetry than its space group, as has any distortion that comes with it, which can split modes, and where it makes two kinds of one named point, the softer is listed.", "On a superlattice under 10 Å across the displacements may be off by 5% or more, since it has few of the long waves on which they rest.", "The sums over the modes are given whether or not the crystal survives to each temperature, and leave out anharmonicity, thermal expansion and the spins' part.", "An instability between the calculated wavevectors could be missed, as could a weak one to a uniform strain.", "The Debye temperature is that of a Debye spectrum with the same mean frequency, and can lie far from the usual one, which rests on the sound waves.", "The dispersion's lines are in the reciprocal axes of the conventional cell, and run from Γ up to the wave that doubles the primitive cell. A point with * is interpolated, which is least sure for the lowest branches, and can make a real mode imaginary. On a superlattice under 10 Å across, a low mode with * can be off by half or more, as one was in our test of HfVGe. Without the LO–TO splitting, its longitudinal modes may be too low at ζ = 0, and any interpolated point is less sure.", "Wavevectors q are in the reciprocal axes of the conventional cell.", "The vibrations are calculated without spin–orbit coupling, which can shift them with such heavy atoms.", "The remaining notes are on the crystal's structure and ground state.", "In our tests on oxides of divalent Mn or Ni, the gap in r²SCAN with a U was mostly too narrow, by up to 1.8 eV.", "r²SCAN+U can choose the wrong magnetic order, or give one to a crystal that really has none."], "caution": "Some of these results are doubtful; see the notes after them.", "values": {"has_imaginary_modes": false, "highest_frequency_cm-1": 620, "optical_frequencies_at_gamma_cm-1": [52, 91, 111, 124, 130, 130, 145, 148, 159, 169, 179, 189, 206, 207, 215, 218, 222, 232, 239, 277, 283, 284, 301, 349, 373, 374, 381, 390, 395, 402, 402, 414, 418, 425, 431, 443, 445, 465, 465, 484, 489, 496, 511, 548, 553, 566, 577, 581, 597, 603, 603], "frequencies_at_zone_boundary_cm-1": {"q = (0, 0, 1/2)": [37, 37, 55, 55, 88, 88, 127, 127, 149, 149, 156, 156, 158, 158, 192, 192, 215, 215, 228, 228, 232, 232, 279, 279, 298, 298, 362, 362, 384, 384, 390, 390, 411, 411, 411, 411, 436, 436, 455, 455, 457, 457, 487, 487, 507, 507, 560, 560, 560, 560, 592, 592, 604, 604], "q = (1/2, 0, 1/2)": [51, 51, 87, 87, 112, 112, 129, 129, 139, 139, 155, 155, 158, 158, 200, 200, 211, 211, 226, 226, 250, 250, 274, 274, 296, 296, 358, 358, 385, 385, 389, 389, 401, 401, 408, 408, 429, 429, 431, 431, 463, 463, 472, 472, 496, 496, 575, 575, 577, 577, 604, 604, 606, 606], "q = (1/2, 0, 0)": [65, 65, 92, 92, 106, 107, 120, 120, 130, 130, 150, 150, 176, 176, 191, 192, 216, 216, 225, 225, 258, 258, 262, 262, 300, 300, 364, 365, 374, 374, 390, 390, 397, 397, 417, 418, 421, 421, 442, 442, 457, 457, 468, 468, 496, 500, 573, 574, 578, 580, 596, 596, 612, 614], "q = (1/2, 1/2, 1/2)": [74, 74, 81, 81, 86, 86, 121, 121, 142, 142, 154, 154, 164, 164, 198, 198, 222, 222, 234, 234, 254, 254, 274, 274, 276, 276, 374, 374, 393, 393, 396, 396, 406, 406, 415, 415, 431, 431, 435, 435, 438, 438, 447, 447, 518, 518, 571, 571, 584, 584, 602, 602, 612, 612], "q = (1/2, 1/2, 0)": [76, 76, 78, 78, 93, 93, 122, 122, 127, 127, 164, 164, 165, 165, 194, 194, 224, 224, 228, 228, 262, 262, 272, 272, 276, 276, 384, 384, 396, 396, 398, 398, 399, 399, 414, 414, 426, 426, 438, 438, 439, 439, 440, 440, 518, 518, 570, 570, 584, 584, 599, 599, 615, 615], "q = (0, 1/2, 0)": [79, 79, 87, 87, 100, 100, 121, 121, 127, 127, 146, 146, 165, 165, 170, 170, 225, 225, 242, 242, 248, 248, 265, 265, 292, 292, 377, 377, 377, 377, 396, 396, 397, 397, 418, 418, 433, 433, 445, 445, 472, 472, 475, 475, 510, 510, 550, 550, 575, 575, 603, 603, 615, 615], "q = (0, 1/2, 1/2)": [85, 85, 90, 90, 108, 108, 112, 112, 145, 145, 145, 145, 147, 147, 178, 178, 209, 209, 241, 241, 256, 256, 280, 280, 283, 283, 370, 370, 386, 386, 394, 394, 400, 400, 418, 418, 439, 439, 443, 443, 462, 462, 477, 477, 510, 510, 561, 561, 565, 565, 603, 603, 616, 616]}, "dispersion_cm-1": {"(ζ, 0, 0)": {"ζ = 0": [0, 0, 0, 52, 91, 111, 124, 130, 130, 145, 148, 159, 169, 179, 189, 206, 207, 215, 218, 222, 232, 239, 277, 283, 284, 301, 349, 373, 374, 381, 390, 395, 402, 402, 414, 418, 425, 431, 443, 445, 465, 465, 484, 489, 496, 511, 548, 553, 566, 577, 581, 597, 603, 603], "ζ = 1/4*": [33, 50, 59, 69, 103, 106, 118, 137, 138, 140, 148, 154, 172, 177, 181, 202, 212, 218, 219, 231, 231, 247, 274, 278, 288, 302, 356, 367, 378, 380, 389, 394, 395, 405, 410, 412, 426, 435, 441, 447, 461, 465, 472, 481, 494, 498, 561, 570, 572, 580, 587, 590, 604, 616], "ζ = 1/2": [65, 65, 92, 92, 106, 107, 120, 120, 130, 130, 150, 150, 176, 176, 191, 192, 216, 216, 225, 225, 258, 258, 262, 262, 300, 300, 364, 365, 374, 374, 390, 390, 397, 397, 417, 418, 421, 421, 442, 442, 457, 457, 468, 468, 496, 500, 573, 574, 578, 580, 596, 596, 612, 614]}, "(0, ζ, 0)": {"ζ = 0": [0, 0, 0, 52, 91, 111, 124, 130, 130, 145, 148, 159, 169, 179, 189, 206, 207, 215, 218, 222, 232, 239, 277, 283, 284, 301, 349, 373, 374, 381, 390, 395, 402, 402, 414, 418, 425, 431, 443, 445, 465, 465, 484, 489, 496, 511, 548, 553, 566, 577, 581, 597, 603, 603], "ζ = 1/4*": [44, 47, 72, 87, 88, 108, 118, 118, 131, 137, 142, 160, 165, 171, 176, 186, 210, 225, 228, 243, 244, 246, 263, 278, 282, 303, 362, 373, 381, 382, 387, 400, 400, 409, 410, 411, 433, 436, 444, 445, 447, 477, 480, 495, 501, 503, 549, 552, 569, 577, 591, 603, 605, 614], "ζ = 1/2": [79, 79, 87, 87, 100, 100, 121, 121, 127, 127, 146, 146, 165, 165, 170, 170, 225, 225, 242, 242, 248, 248, 265, 265, 292, 292, 377, 377, 377, 377, 396, 396, 397, 397, 418, 418, 433, 433, 445, 445, 472, 472, 475, 475, 510, 510, 550, 550, 575, 575, 603, 603, 615, 615]}, "(0, 0, ζ)": {"ζ = 0": [0, 0, 0, 52, 91, 111, 124, 130, 130, 145, 148, 159, 169, 179, 189, 206, 207, 215, 218, 222, 232, 239, 277, 283, 284, 301, 349, 373, 374, 381, 390, 395, 402, 402, 414, 418, 425, 431, 443, 445, 465, 465, 484, 489, 496, 511, 548, 553, 566, 577, 581, 597, 603, 603], "ζ = 1/4*": [21, 27, 45, 49, 79, 112, 126, 127, 139, 144, 151, 153, 164, 172, 190, 198, 212, 217, 220, 226, 232, 236, 277, 283, 291, 301, 353, 373, 377, 380, 391, 393, 404, 406, 416, 421, 432, 432, 441, 448, 462, 464, 483, 493, 494, 514, 552, 556, 564, 570, 586, 595, 603, 604], "ζ = 1/2": [37, 37, 55, 55, 88, 88, 127, 127, 149, 149, 156, 156, 158, 158, 192, 192, 215, 215, 228, 228, 232, 232, 279, 279, 298, 298, 362, 362, 384, 384, 390, 390, 411, 411, 411, 411, 436, 436, 455, 455, 457, 457, 487, 487, 507, 507, 560, 560, 560, 560, 592, 592, 604, 604]}}, "density_of_states": {"bin_width_cm-1": 40, "percent_of_modes": [0, 5, 6, 11, 7, 7, 8, 4, 0, 12, 12, 8, 5, 1, 8, 5]}, "mean_frequency_cm-1": 329, "mean_frequency_by_element_cm-1": {"Bi": 147, "Ni": 236, "O": 405}, "debye_temperature_of_the_mean_frequency_K": 631, "widest_gap_cm-1": 46, "branch_groups": [{"branches": 26, "range_cm-1": [0, 303], "kinetic_energy_percent": {"Bi": 43, "O": 37, "Ni": 20}}, {"branches": 20, "range_cm-1": [349, 518], "kinetic_energy_percent": {"O": 93}}, {"branches": 8, "range_cm-1": [548, 620], "kinetic_energy_percent": {"O": 98}}], "zero_point_energy_meV_per_atom": 61.2, "vibrational_free_energy_meV_per_atom": {"50 K": 61, "100 K": 59, "200 K": 49, "298 K": 32, "600 K": -59, "1000 K": -236}, "vibrational_entropy_J_per_K_mol_atoms": {"50 K": 1.5, "100 K": 5.3, "200 K": 13.6, "298 K": 20.7, "600 K": 36.1, "1000 K": 48.3}, "isochoric_heat_capacity_J_per_K_mol_atoms": {"50 K": 3.2, "100 K": 8.2, "200 K": 15.9, "298 K": 19.8, "600 K": 23.4, "1000 K": 24.4}, "isochoric_specific_heat_at_298_K_J_per_g_K": 0.311, "mean_on_site_force_constant_N_per_m": {"Bi": 381, "Ni": 226, "O": 173}, "rms_displacement_along_one_axis_at_298_K_Å": {"Bi": 0.063, "Ni": 0.071, "O": 0.085}, "rms_displacement_along_one_axis_at_0_K_Å": {"Bi": 0.027, "Ni": 0.039, "O": 0.057}, "rms_displacement_by_axis_at_298_K_Å": {"Bi": {"a": 0.069, "b": 0.057, "c": 0.063}, "Ni": {"a": 0.084, "b": 0.058, "c": 0.069}, "O": {"a": 0.091, "b": 0.077, "c": 0.085}}}, "structure": {"cell": {"a": 4.893, "b": 5.418, "c": 8.948}, "sites": [["Bi", "4e", 0, 0, 0.1867], ["Ni", "2c", 0, 0.5, 0], ["O", "4g", 0.1968, 0.178, 0], ["O", "8h", 0.2313, 0.6646, 0.1632]], "relaxed_in": "r²SCAN+U (U = 2.4 eV on Ni)", "starting_structure": "a calculated one from the Alexandria database"}, "ground_state": {"method": "r²SCAN+U", "program": "dft", "energy_above_hull_meV_per_atom": 45, "magnetic_order": "antiferromagnetic"}, "notes_on_the_results": {"notes": ["With so small a gap the electrons are smeared by 0.15 eV, as a metal's are, which can put some of them across it.", "The band gap in r²SCAN+U is too small for Born charges, so the LO–TO splitting is left out near Γ, and the top of each band of modes may be too low. So may the highest frequency, and any gap between the bands may be too wide or not be real.", "The zone's boundary is listed only where a wave doubles the cell. The softest mode there has 82% of its kinetic energy on Bi and 12% on O, and moves the atoms mostly along a. Bi moves furthest.", "The forces are those of its calculated antiferromagnetic order at 0 K.", "The remaining notes are on the crystal's structure and ground state.", "Another structure of this formula, one from the Materials Project in space group P4_2/mnm, lies 32 meV per atom below the crystal.", "The ground state's band edges weren't searched for again with spin–orbit coupling, so its gap with that may be too wide."]}, "run_times": {"this_property": ["r²SCAN+U single point, 132 runs (spin-polarised): from 64 s (36 atoms, 96 k-points) to 5.5 min (72 atoms, 48 k-points) on 16 vCPUs (AMD EPYC), summing to 7.4 h.", "phonopy, phonon spectrum and thermal properties from given force constants (18 atoms): 2 s on 4 vCPUs (Intel Xeon).", "phonopy, phonon density of states from given force constants (18 atoms): 1 s on 4 vCPUs (Intel Xeon).", "phonopy, phonon dispersion from given force constants (18 atoms): 1 s on 4 vCPUs (Intel Xeon).", "Together these used 119 vCPU-hours."]}}